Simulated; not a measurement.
{"formula": "Zr4SnN2S", "space_group": "P-6m2", "property": "Bader charges", "method": {"name": "r²SCAN, with Bader's analysis of the density", "program": "our DFT code", "known_error": "In our tests on over 100 crystals, our DFT code's and VASP's mean charges of an element differed by 0.01 e in the median, and by about 0.3 e at most, in perchlorates, where our DFT code's match a calculation with all the electrons."}, "notes": ["Sites are numbered by element in the order of the structure's list, and are given only where an element's atoms differ by 0.05 e or more.", "A Bader charge is not an oxidation state: in a salt it's usually smaller, and in an alloy it also counts how the atoms share the space.", "Our own script averages the atoms' charges, and gives any maximum of the density on a bond between two like atoms of a non-metal or metalloid to those atoms.", "Electrons between the atoms, as in an electride, count as an atom's unless the density has a maximum there.", "The values leave out spin–orbit coupling."], "values": {"mean_charges_e": {"Zr": 1.62, "Sn": -1.05, "N": -2.0, "S": -1.46}, "charges_of_unlike_sites_e": {"Zr1": 1.72, "Zr2": 1.52}, "mean_basin_volumes_Å3": {"Zr": 13.7, "Sn": 28.3, "N": 12.8, "S": 20.8}}, "structure": {"cell": {"a": 3.367, "c": 13.187}, "sites": [["Zr", "2g", 0, 0, 0.3619], ["Zr", "2h", "1/3", "2/3", 0.1801], ["Sn", "1a", 0, 0, 0], ["N", "2i", "2/3", "1/3", 0.2702], ["S", "1d", "1/3", "2/3", 0.5]], "relaxed_in": "r²SCAN", "starting_structure": "a calculated one from the Open Quantum Materials Database"}, "ground_state": {"method": "r²SCAN", "program": "our DFT code", "energy_above_hull_meV_per_atom": 85, "magnetic_order": "none"}, "run_times": {"this_property": ["Our DFT code, r²SCAN single point with Bader charges (8 atoms, 900 k-points): 22 s on 4 vCPUs (AMD EPYC)."]}}